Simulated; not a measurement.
{"formula": "K2ReCl4F2", "space_group": "I4/mmm", "property": "magnetic ground state among collinear orders", "method": {"name": "r²SCAN+rVV10", "program": "dft", "known_error": "On insulators without a U in our tests, it told rightly whether a magnet has a net moment or is an antiferromagnet in 124 of 135, missed measured ordered moments by 0.4 μB on average, and gave an order to 9 of 22 that really have none. Its competing phases and elements may have used any of our builds. Put on one zero, their energies agreed within 0.13 meV per atom in nine of ten, but about one magnetic run in fifty ended in another state."}, "notes": ["The moments are spins alone, and a site's is that within a sphere whose radius is about 0.4 of its atom's shortest bond. That holds only a third to three quarters of a 4d or 5d ion's spin.", "The values with spin–orbit coupling rest on a further run, with no atom moved and the spins started along c. All the others leave it out.", "Without a U, the gap in r²SCAN+rVV10 of a compound with moments on an open d shell can be several times too narrow.", "The magnetic orders were compared without spin–orbit coupling, which is strong on Re, and can change which is lowest."], "caution": "Some of these results are doubtful; see the notes after them.", "structure": {"cell": {"a": 6.816, "c": 8.786}, "sites": [["K", "4d", 0, 0.5, 0.25], ["Re", "2a", 0, 0, 0], ["Cl", "8h", 0.2452, 0.2452, 0], ["F", "4e", 0, 0, 0.2217]], "relaxed_in": "r²SCAN+rVV10", "starting_structure": "a calculated one, made by putting other elements into a structure from the Materials Project or the Crystallography Open Database and relaxing it with the learned potential PET-OMat"}, "values": {"magnetic_order": "antiferromagnetic", "kind_of_order_is_decided_in_this_method": true, "net_moment_μB_per_formula_unit": 0.0, "site_moments_μB": {"Re": [1.35, -1.35], "Cl": [0.04, -0.04], "F": [0.11, -0.11]}, "with_spin_orbit": {"sizes_of_spin_moments_μB": {"Re": 1.32}}, "without_it_on_the_same_k_points": {"sizes_of_spin_moments_μB": {"Re": 1.35}}, "list_of_orders": [{"order": "the ground state's order (spins opposed in half of the Re–Re pairs at 6.52 Å and all at 6.82 Å)", "energy_meV_per_magnetic_atom": -11.3}, {"order": "spins opposed in half of the Re–Re pairs at 6.52 Å and half at 6.82 Å", "energy_meV_per_magnetic_atom": -6.7}, {"order": "spins opposed in all of the Re–Re pairs at 6.52 Å and none at 6.82 Å", "energy_meV_per_magnetic_atom": -3.8}, {"order": "parallel spins", "energy_meV_per_magnetic_atom": 0}]}, "ground_state": {"method": "r²SCAN+rVV10", "program": "dft", "energy_above_hull_meV_per_atom": 36}, "notes_on_the_results": {"notes": ["By their coarse meshes of k-points, the list's energies can be several meV off.", "Spins are opposed in half of the Re–Re pairs at 6.52 Å and in all at 6.82 Å. The spins form alternating (110) layers, 4.8 Å apart. With its spins parallel, the net moment is 3.00 μB per formula unit, which counts the spin outside the spheres too.", "This is the lowest state found from five collinear starts. The list's distances and energies, per Re, are from rougher runs with fewer k-points, on the structure relaxed from parallel spins. With the full k-points, and relaxed only where that promised a gain, this state lies 11.2 meV per Re below parallel spins. Relaxing this order promised next to no gain, so its structure is the one to which the parallel start relaxed. The list leaves out the state without moments, which lies at +1290."]}}